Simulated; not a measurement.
{"formula": "WFeP", "space_group": "P2_1/m", "property": "relaxed structure and formation energy", "method": {"name": "r²SCAN", "program": "our DFT code", "known_error": "On magnetic metals in our tests, it missed measured formation enthalpies by 0.08 eV per atom and volumes by 2% on average. Its competing phases and elements may have used any of our builds. Put on one zero, their energies agreed within 0.13 meV per atom in nine of ten, but about one magnetic run in fifty ended in another state."}, "notes": ["A learned potential took the relaxation's first steps, and DFT finished it. No distortion of lower symmetry was looked for, except any that an order of spins or orbitals brings, so the crystal may be unstable against one.", "The values with spin–orbit coupling rest on a further run, with no atom moved and the spins started along c. All the others leave it out. In our tests on six compounds, our DFT code and VASP differed by 0.01 eV per atom on average in the coupling's effect on the formation energy.", "The hull is built from a list of measured and predicted phases of these elements, in the same method. Most of those were relaxed by a learned potential and then loosely by DFT, which in a few left the potential's cell as it was.", "In our tests the cohesive energies of 22 transition metals missed by 0.4 eV per atom on average, and a compound carries its elements' errors in proportion.", "The states at the Fermi level are averaged over about 0.1 eV.", "A label such as W1 counts that element's sites, in the structure's order.", "The formation energy is relative to bcc W, ferromagnetic bcc Fe and black P (measured enthalpies usually start from red P or else from white P, which lies higher).", "r²SCAN puts the magnetic metals Cr, Fe and Co too low in energy beside many of their compounds, so one that has been made can seem unstable, most of all where that element is among its competing phases. In our tests, the formation energies of CoSb, Co₂P, Zr₂Co, HfCo₂, FeGe, FeSi and Cr₃Si lay about 0.1 to 0.2 eV per atom above measured ones, but those of Pt's alloys with Cr or Fe (CrPt₃, FePt, FePt₃ and Fe₃Pt) lay about as far below."], "caution": "Some of these results are doubtful; see the notes after them.", "structure": {"cell": {"a": 5.801, "b": 3.701, "c": 10.021, "beta": 90.36}, "sites": [["W", "2e", 0.0267, 0.25, 0.2123], ["W", "2e", 0.5306, 0.25, 0.118], ["W", "2e", 0.6513, 0.25, 0.42], ["Fe", "2e", 0.0171, 0.25, 0.5884], ["Fe", "2e", 0.1391, 0.25, 0.9571], ["Fe", "2e", 0.6351, 0.25, 0.7097], ["P", "2e", 0.2328, 0.25, 0.4137], ["P", "2e", 0.2682, 0.25, 0.7503], ["P", "2e", 0.7664, 0.25, 0.9181]], "relaxed_in": "r²SCAN", "before_relaxation": {"source": "a calculated one from the Alexandria database", "space_group": "P2_1/m", "cell": {"a": 5.847, "b": 3.733, "c": 10.098, "beta": 90.34}, "sites": [["W", "2e", 0.0271, 0.25, 0.2128], ["W", "2e", 0.5309, 0.25, 0.1178], ["W", "2e", 0.651, 0.25, 0.4197], ["Fe", "2e", 0.017, 0.25, 0.5886], ["Fe", "2e", 0.14, 0.25, 0.957], ["Fe", "2e", 0.635, 0.25, 0.7095], ["P", "2e", 0.234, 0.25, 0.4141], ["P", "2e", 0.2682, 0.25, 0.7505], ["P", "2e", 0.7662, 0.25, 0.9177]]}}, "values": {"formation_energy_eV_per_atom": -0.261, "energy_above_hull_meV_per_atom": 46, "cohesive_energy_eV_per_atom": 5.6, "band_gap_eV": 0.0, "states_at_fermi_level_per_eV_per_atom": 0.64, "unenhanced_sommerfeld_coefficient_mJ_per_K2_per_mol_of_atoms": 1.5, "density_g_per_cm3": 12.53, "volume_Å3_per_atom": 11.95, "magnetic_order": "ferrimagnetic", "kind_of_order_is_decided_in_this_method": false, "net_moment_μB_per_formula_unit": 0.07, "formation_energy_with_spin_orbit_eV_per_atom": -0.244, "band_gap_with_spin_orbit_eV": 0.0, "states_at_fermi_level_with_spin_orbit_per_eV_per_atom": 0.63, "dimensions_of_bonding": 3, "is_polar": false, "nearest_neighbours_Å": {"Fe–P": 2.16, "W–P": 2.34}, "neighbours": {"W1": "5 P (1 at 2.34, 2 at 2.55 and 2 at 2.57 Å), 7 Fe at 2.64 to 2.80 Å and 3 W (2 at 3.02 and 1 at 3.08 Å) [1 more P at 3.30 Å]", "W2": "5 P (1 at 2.43 and 4 at 2.55 Å), 5 Fe (2 at 2.71, 2 at 2.77 and 1 at 2.78 Å) and 5 W (3 at 3.02, 1 at 3.08 and 1 at 3.10 Å) [1 more P at 3.44 Å]", "W3": "5 P (1 at 2.43, 2 at 2.56 and 2 at 2.58 Å), 6 Fe at 2.67 to 2.90 Å and 4 W (3 at 3.02 and 1 at 3.10 Å) [1 more P at 3.37 Å]", "Fe1": "4 P (1 at 2.16, 1 at 2.17 and 2 at 2.35 Å), 3 Fe (1 at 2.53 and 2 at 2.57 Å) and 5 W (2 at 2.67, 1 at 2.70 and 2 at 2.74 Å) [FeP₄ tetrahedron, angles 103 to 115°]", "Fe2": "4 P (1 at 2.19, 1 at 2.21 and 2 at 2.30 Å), 2 Fe at 2.61 Å and 6 W at 2.64 to 2.78 Å [FeP₄ tetrahedron, angles 100 to 115°]", "Fe3": "4 P (1 at 2.17, 1 at 2.22 and 2 at 2.36 Å), 1 Fe at 2.53 Å and 7 W (2 at 2.71, 4 at 2.80 and 1 at 2.90 Å) [FeP₄ tetrahedron, angles 99 to 115°]", "P1": "5 Fe (1 at 2.16, 2 at 2.35 and 2 at 2.36 Å) and 4 W (1 at 2.34, 1 at 2.43 and 2 at 2.58 Å)", "P2": "3 Fe (2 at 2.17 and 1 at 2.21 Å) and 6 W (4 at 2.55 and 2 at 2.56 Å) [PFe₃W₆ tricapped trigonal prism]", "P3": "4 Fe (1 at 2.19, 1 at 2.22 and 2 at 2.30 Å) and 5 W (1 at 2.43, 2 at 2.55 and 2 at 2.57 Å)"}, "lowest_mixture_of_other_formulas": [{"formula": "Fe3P", "space_group": "I-4", "share_of_atoms": 0.444, "formation_energy_eV_per_atom": -0.264, "structure_is_from": "the Materials Project"}, {"formula": "WP", "space_group": "P-6m2", "share_of_atoms": 0.444, "formation_energy_eV_per_atom": -0.426, "structure_is_by_analogy": true}, {"formula": "W", "share_of_atoms": 0.111}], "energy_above_that_mixture_meV_per_atom": 46}, "notes_on_the_results": {"notes": ["Through its 5 P, W1 shares edges with 5 W and 7 Fe, and corners with 11 W (W–P–W 122 to 140°) and 5 Fe. Through its 5 P, W2 shares edges with 7 W and 5 Fe, and corners with 8 W (W–P–W 133 to 142°) and 8 Fe. Through its 5 P, W3 shares edges with 6 W and 6 Fe, and corners with 7 W (W–P–W 122 to 142°) and 9 Fe. Through its 4 P, Fe1 shares edges with 5 W and 3 Fe, and corners with 8 W and 8 Fe (Fe–P–Fe 104 to 145°). Through its 4 P, Fe2 shares edges with 6 W and 2 Fe, and corners with 9 W and 7 Fe (Fe–P–Fe 107 to 126°). Through its 4 P, Fe3 shares edges with 7 W and 1 Fe, and corners with 5 W and 11 Fe (Fe–P–Fe 104 to 145°).", "Another structure of this formula, one built by analogy with a form of MoFeP, in space group Pnma, lies 21 meV per atom below the crystal. That structure has a formation energy of −0.282 eV per atom and 11.9 Å³ per atom, and is listed with 12 atoms in its primitive cell. On its own mesh of k-points, that structure's gap is zero in r²SCAN (a full calculation may find another magnetic order, and a gap that differs by about 1 eV).", "The magnetic order is undecided, since the lowest states are too close to rank with confidence. DFT often gives a metal weak moments that the real one lacks, so this one's may not be real."]}, "run_times": {"relaxation_and_ground_state": ["The learned potential PET-OMat, first guess at the structure, which DFT may not use (18 atoms): 11 s on 4 vCPUs (AMD EPYC).", "Our DFT code, r²SCAN single point, 2 runs (18 atoms): 31 s (144 k-points, light settings) and 41 s (48 k-points, spin-polarised) on 4 vCPUs (Intel Xeon).", "Our DFT code, r²SCAN single point, 18 runs: from 8 s (18 atoms, 140 k-points, spin-polarised, light settings) to 2.1 min (36 atoms, 84 k-points, spin-polarised, light settings) on 16 vCPUs, summing to 13 min.", "Our DFT code, r²SCAN relaxation, 4 runs (18 atoms): from 24 s (440 k-points, 6 steps) to 4.4 min (144 k-points, spin-polarised, 11 steps) on 16 vCPUs, summing to 7.7 min.", "Our DFT code, r²SCAN single point (18 atoms, 140 k-points, spin-polarised, light settings): 11 min on 16 vCPUs (Intel Xeon).", "Our DFT code, r²SCAN single point with band energies (18 atoms, 440 k-points, bands at 291 k-points, spin-polarised): 40 s on 16 vCPUs (AMD EPYC).", "Our DFT code, r²SCAN single point with density of states (18 atoms, 108 k-points, 864-point k-mesh for the density of states, spin-polarised): 58 s on 16 vCPUs (Intel Xeon).", "Our DFT code, r²SCAN+SOC single point with density of states (18 atoms, 108 k-points, 864-point k-mesh for the density of states): 6.9 min on 16 vCPUs (Intel Xeon).", "Together these used 11 vCPU-hours."]}}